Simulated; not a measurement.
{"material": "amorphous Si₇₉B₁₃Mg₈ oxynitride with 59% N", "family": "silicate glasses and oxynitrides", "design": {"base": "Si", "second": "B", "second_percent": 13, "third": "Mg", "third_percent": 8, "fourth": null, "fourth_percent": 0, "nitrogen": 59}, "nominal_atomic_percent": {"B": 5.34, "Mg": 3.29, "N": 34.74, "O": 24.14, "Si": 32.48}, "method": "One cell of this glass, which learned potentials quenched from the melt and DFT then relaxed. One cell's values scatter about the glass's. Springs kept the hot anions from pairing. So fast a quench leaves more disorder than a real glass has, and the composition may really crystallise or unmix. VASP then calculated the cells in r²SCAN+rVV10 at one k-point, without spin. A cell counts as relaxed if no force is over 0.15 eV/Å. A learned potential proposes how the ions follow a strain or a field, and directions in which it slides are pinned. That can leave one cell's modulus a fifth too high. The moduli are Voigt's averages, an upper bound. Neighbours are counted within 1.32 times the cation's usual distance to its three nearest anions, and their means are over the cations. The mean bond length averages each kind of bond's median. The formation energy is from the elements' crystals and molecules, whose runs had their own cutoff and k-meshes, with no correction. The electrons' responses are plain r²SCAN's. The spectrum is of independent electrons on a finer mesh, with the empty bands raised by HSE06's shift. Tauc's line is fitted where α is 30,000 to 200,000 per cm, and no gap is given where it ends well below the cells' lowest transitions. The index is at 633 nm, from ε∞ in a finite field, with that spectrum's dispersion.", "check_against_measurements": {"summary": "Against measurements on dense films and bulk glasses of oxides and oxynitrides, this method's mean error, and its root-mean-square error in a change, were: density 1% low and 5% (45 cases); Young's modulus 18% low and 21% (29 cases); index 1% high and 3% (34 cases); dielectric constant κ 3% low and 37% (76 cases); Tauc gap 13% low and 23% (31 cases, and 1 with no value). Over amorphous materials of all sorts, they were 1% high and 2% for 50 bond lengths, and 1% high and 13% for 53 coordination numbers. No formation energy or thermal conductivity was compared.", "properties": {"density": {"bar": "met", "least_change_taken_as_resolved": "12%"}, "Young's modulus": {"bar": "missed, with an error in a change of 21% (23% among films), against a bar of 11% and 64% for predicting no change", "least_change_taken_as_resolved": "26%"}, "refractive index": {"bar": "missed, with an error in a change of 4.1% among films, against a bar of 3.5% and 19% for predicting no change", "least_change_taken_as_resolved": "7%"}, "dielectric constant κ": {"bar": "missed, with an error in a change of 37% (45% among films), against a bar of 15% and 90% for predicting no change", "least_change_taken_as_resolved": "57%"}, "Tauc gap": {"bar": "missed, with an error in a change of 23%, against a bar of 9% and 39% for predicting no change", "least_change_taken_as_resolved": "26%"}, "mean bond length": {"bar": "missed, with an error in a change of 2.7% among films, against a bar of 2% and 22% for predicting no change", "least_change_taken_as_resolved": "4%"}, "mean coordination number": {"bar": "missed, with an error in a change of 13% (15% among films), against a bar of 10% and 69% for predicting no change", "least_change_taken_as_resolved": "17%"}}}, "caution": "Some of these results are doubtful; see the notes after them.", "atoms_in_the_cell": {"B": 5, "Mg": 3, "N": 35, "O": 24, "Si": 33}, "density_g_per_cm3": 2.833, "youngs_modulus_gpa": 191.12, "mean_coordination": 3.927, "mean_bond_length_angstrom": 1.713, "formation_energy_ev_per_atom": -1.738, "static_dielectric_constant": 7.15, "refractive_index": 1.843, "tauc_gap_ev": 4.572, "bulk_modulus_gpa": 129.199, "shear_modulus_gpa": 76.237, "electronic_dielectric_constant": 3.317, "hse06_gap_between_levels_at_gamma_ev": 4.116, "failures": [], "structure_from_the_learned_potential": {"cubic_cell_side_angstrom": 10.421, "positions_angstrom": {"B": [[6.766, 9.383, 6.17], [8.088, 7.295, 7.145], [4.82, 2.064, 6.845], [5.848, 7.139, 6.045], [2.989, 0.35, 6.368]], "Mg": [[7.032, 8.236, 9.116], [8.984, 9.885, 0.925], [4.758, 4.102, 10.353]], "N": [[3.347, 5.414, 7.981], [6.506, 9.748, 7.494], [6.167, 8.016, 0.473], [5.844, 2.627, 1.117], [0.928, 3.967, 7.386], [7.075, 0.048, 1.95], [8.566, 1.851, 0.625], [2.548, 8.416, 0.787], [0.915, 6.719, 9.336], [7.644, 1.716, 8.365], [10.379, 1.748, 8.876], [7.088, 7.865, 6.125], [0.174, 8.257, 4.834], [4.48, 7.637, 5.555], [3.192, 8.179, 8.272], [4.807, 2.434, 3.85], [3.976, 3.558, 6.42], [3.044, 0.178, 10.087], [2.438, 9.563, 5.714], [6.158, 2.257, 6.174], [4.857, 1.627, 8.281], [2.304, 0.76, 7.607], [9.553, 7.768, 7.312], [0.542, 0.7, 4.299], [6.351, 0.21, 10.119], [1.546, 5.533, 1.609], [6.633, 10.265, 4.812], [5.939, 4.359, 8.582], [8.613, 1.608, 3.375], [7.728, 6.469, 8.209], [3.281, 3.287, 1.506], [2.659, 2.971, 8.975], [0.604, 2.634, 2.249], [4.156, 0.978, 5.967], [8.405, 3.979, 6.919]], "O": [[5.796, 5.811, 6.363], [8.773, 9.208, 3.223], [0.846, 9.351, 8.967], [4.628, 9.92, 1.84], [0.493, 7.912, 2.244], [5.398, 7.242, 2.931], [10.223, 3.277, 4.999], [8.747, 1.45, 5.969], [0.025, 10.236, 6.704], [8.978, 8.616, 9.847], [10.172, 5.703, 5.662], [2.351, 3.826, 3.963], [8.835, 4.099, 2.313], [8.507, 3.977, 9.458], [2.512, 0.476, 2.498], [2.817, 7.246, 3.347], [6.984, 5.691, 1.567], [4.412, 5.229, 4.241], [0.505, 4.059, 10.154], [0.192, 0.098, 1.527], [9.44, 6.068, 0.668], [8.905, 6.589, 3.211], [4.506, 5.831, 0.764], [1.76, 7.087, 6.663]], "Si": [[1.926, 3.851, 2.32], [9.984, 4.221, 6.288], [10.108, 7.999, 8.909], [3.316, 1.378, 8.883], [8.518, 5.622, 1.946], [3.158, 8.239, 6.455], [6.901, 1.395, 0.858], [0.959, 0.951, 2.602], [0.496, 5.585, 0.242], [7.742, 0.057, 3.487], [4.951, 4.905, 7.393], [5.689, 6.679, 1.372], [0.138, 7.176, 6.106], [5.968, 9.543, 0.994], [2.639, 3.917, 7.494], [0.949, 3.133, 8.932], [2.478, 9.049, 9.589], [5.53, 1.217, 4.972], [0.682, 0.422, 8.027], [2.313, 6.685, 8.291], [9.768, 7.942, 3.379], [0.792, 9.796, 5.306], [3.126, 10.005, 1.306], [9.282, 2.577, 2.065], [3.866, 3.742, 4.596], [7.583, 4.802, 8.328], [9.68, 1.791, 4.703], [8.766, 2.352, 9.428], [4.262, 6.834, 3.98], [7.712, 2.398, 6.794], [6.286, 0.67, 8.49], [4.602, 2.613, 2.176], [1.946, 7.206, 1.967]]}}, "structure_relaxed_by_dft": {"cubic_cell_side_angstrom": 10.416, "positions_angstrom": {"B": [[6.775, 9.37, 6.158], [8.087, 7.289, 7.138], [4.816, 2.07, 6.84], [5.859, 7.125, 6.028], [2.986, 0.353, 6.363]], "Mg": [[7.034, 8.253, 9.124], [8.982, 9.876, 0.947], [4.765, 4.115, 10.357]], "N": [[3.353, 5.415, 7.983], [6.504, 9.731, 7.485], [6.175, 8.007, 0.48], [5.846, 2.632, 1.106], [0.919, 3.978, 7.387], [7.065, 0.056, 1.949], [8.567, 1.846, 0.626], [2.541, 8.414, 0.789], [0.918, 6.716, 9.342], [7.633, 1.718, 8.361], [10.371, 1.742, 8.871], [7.102, 7.854, 6.099], [0.166, 8.251, 4.828], [4.489, 7.628, 5.548], [3.191, 8.185, 8.26], [4.807, 2.435, 3.841], [3.97, 3.564, 6.413], [3.032, 0.188, 10.09], [2.434, 9.554, 5.708], [6.156, 2.255, 6.165], [4.85, 1.62, 8.273], [2.301, 0.751, 7.605], [9.556, 7.745, 7.315], [0.536, 0.7, 4.297], [6.351, 0.206, 10.109], [1.541, 5.531, 1.62], [6.64, 10.253, 4.811], [5.938, 4.355, 8.588], [8.611, 1.601, 3.369], [7.706, 6.478, 8.213], [3.285, 3.3, 1.506], [2.646, 2.974, 8.967], [0.611, 2.63, 2.247], [4.151, 0.978, 5.956], [8.4, 3.988, 6.918]], "O": [[5.796, 5.799, 6.36], [8.766, 9.199, 3.196], [0.842, 9.344, 8.968], [4.624, 9.901, 1.837], [0.493, 7.903, 2.243], [5.41, 7.238, 2.933], [10.224, 3.271, 5.001], [8.738, 1.457, 5.969], [0.015, 10.222, 6.703], [8.971, 8.624, 9.846], [10.167, 5.703, 5.644], [2.344, 3.821, 3.967], [8.833, 4.092, 2.316], [8.506, 3.978, 9.458], [2.521, 0.477, 2.515], [2.817, 7.251, 3.352], [6.967, 5.67, 1.556], [4.41, 5.225, 4.223], [0.504, 4.056, 10.159], [0.21, 0.096, 1.518], [9.428, 6.064, 0.668], [8.884, 6.584, 3.204], [4.486, 5.842, 0.769], [1.763, 7.073, 6.656]], "Si": [[1.922, 3.852, 2.318], [9.976, 4.224, 6.284], [10.096, 7.977, 8.916], [3.309, 1.385, 8.879], [8.502, 5.611, 1.942], [3.171, 8.241, 6.448], [6.9, 1.397, 0.85], [0.967, 0.952, 2.602], [0.495, 5.584, 0.251], [7.738, 0.054, 3.481], [4.952, 4.901, 7.396], [5.687, 6.678, 1.375], [0.143, 7.17, 6.098], [5.966, 9.537, 0.992], [2.634, 3.925, 7.494], [0.938, 3.132, 8.931], [2.482, 9.049, 9.586], [5.526, 1.213, 4.965], [0.68, 0.417, 8.021], [2.321, 6.683, 8.296], [9.76, 7.932, 3.374], [0.787, 9.788, 5.303], [3.12, 10.0, 1.312], [9.282, 2.571, 2.062], [3.863, 3.742, 4.591], [7.581, 4.812, 8.334], [9.671, 1.79, 4.702], [8.757, 2.351, 9.424], [4.266, 6.834, 3.977], [7.704, 2.407, 6.795], [6.278, 0.664, 8.476], [4.609, 2.632, 2.169], [1.952, 7.203, 1.968]]}}, "notes_on_the_results": {"known_limit": "Over the 6 cells of amorphous Si₇₉B₁₃Mg₈ oxynitride with 59% N, 5 of the 32 B atoms have only two neighbours. The learned potential's fast quench often leaves such atoms, so boron's coordination here, and the properties that depend on it, needn't be a real glass's. "}, "run_times": ["melt and quench on the learned potential PET-MAD-S 1.6 (with VASP's single points, to correct its pressure), 6 runs (99 to 104 atoms): 5,242 to 5,944 s each on 4 vCPUs (AMD EPYC).", "r²SCAN+rVV10 relaxation in VASP, 6 runs (99 to 104 atoms): 220 to 457 s each on 16 vCPUs (AMD EPYC, Intel Xeon).", "r²SCAN response to a field in VASP, 4 runs (100 to 104 atoms): 680 to 1,444 s each on 16 vCPUs (AMD EPYC, Intel Xeon).", "r²SCAN+rVV10 force constants in VASP, 4 runs (100 to 104 atoms): 413 to 630 s each on 16 vCPUs (AMD EPYC, Intel Xeon).", "r²SCAN+rVV10 elastic constants in VASP, 6 runs (99 to 104 atoms): 578 to 929 s each on 16 vCPUs (AMD EPYC, Intel Xeon).", "HSE06 levels in VASP, 4 runs (100 to 104 atoms): 111 to 143 s each on 16 vCPUs (AMD EPYC).", "r²SCAN optical spectrum in VASP, 4 runs (100 to 104 atoms): 490 to 582 s each on 16 vCPUs (AMD EPYC)."]}